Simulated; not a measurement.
{"formula": "Nb2PTe2", "space_group": "R-3m", "property": "orbital make-up of the electronic states", "method": {"name": "r²SCAN+rVV10, with Löwdin's projections of the states", "program": "our DFT code", "known_error": "In our tests on 61 crystals, our DFT code and VASP agreed within 0.05 eV on a centre and 1 point on a share nine times in ten, but another choice of orbitals often changes a share by 10 to 60% of itself, and typically moves a centre by 0.1 eV, or by 0.3 for an early metal's d and 0.7 for a metal's p."}, "notes": ["Our DFT code projects the states on free atoms' orbitals, made orthogonal by Löwdin's method, and our own script averages over energy, so counts and shares are approximate.", "A shell's centre is the mean energy of the middle 80% of its filled states, over all its element's atoms, and its marks are the means around their 10% and 90% points. Its count includes its share of the bonds, so a formally empty shell has one too.", "Energies are from the Fermi level, and states are counted down to −17 eV. A shell may have gaps between its marks, so its centre is a mean and needn't be a level. Weight in a distant band can pull a mark far out, and the centre too.", "Densities of states are of both spins, and are converged to about 5%, except beside narrow peaks and in dips. Those at the Fermi level are averaged over about 0.1 eV, so beside a steep edge they take in its tail.", "The rest of the states lies in shells that aren't named, such as most elements' outer s, or in no orbital, as between the atoms. Most metals' empty p shells aren't projected on, so their neighbours' counts and shares take in part of that weight.", "These states are calculated without spin–orbit coupling, which would split Te 5p."], "structure": {"cell": {"a": 3.677, "c": 29.675}, "sites": [["Nb", "6c", 0, 0, 0.3754], ["P", "3a", 0, 0, 0], ["Te", "6c", 0, 0, 0.2262]], "relaxed_in": "r²SCAN+rVV10", "starting_structure": "a calculated one from the Alexandria database"}, "values": {"filled_shells": {"Nb 4d": {"electrons_per_atom": 4.4, "centre_eV": -3.38, "lower_mark_eV": null, "upper_mark_eV": -0.8}, "P 3p": {"electrons_per_atom": 3.5, "centre_eV": -5.14, "lower_mark_eV": -6.3, "upper_mark_eV": -3.0}, "Te 5s": {"electrons_per_atom": 1.8, "centre_eV": -11.53, "lower_mark_eV": -12.4, "upper_mark_eV": -7.8}, "Te 5p": {"electrons_per_atom": 4.2, "centre_eV": -3.12, "lower_mark_eV": -5.1, "upper_mark_eV": -1.2}}, "states_at_the_fermi_level_per_eV_per_atom": 0.41, "mean_states_per_eV_per_atom_in_ranges_from_the_fermi_level": {"−1.5 to 0 eV": 0.42, "−0.3 to 0 eV": 0.4, "0 to 0.3 eV": 0.4, "0 to 1.5 eV": 0.91}, "shares_at_the_fermi_level_percent": {"Nb 4d": 69, "Te 5p": 24, "P 3p": 4, "the rest": 3}, "states_at_the_fermi_level_per_eV_per_atom_of_its_element": {"Nb 4d": 0.71, "P 3p": 0.073, "Te 5s": 0.003, "Te 5p": 0.24}}, "ground_state": {"method": "r²SCAN+rVV10", "program": "our DFT code", "energy_above_hull_meV_per_atom": 42, "magnetic_order": "none"}, "notes_on_the_results": {"notes": ["Part of Nb 4d lies far down, among the s bands, which pull its lower mark down to −8.0 eV, so that isn't given as a value.", "Within 1.5 eV of the Fermi level the density of states, per eV and atom and averaged over about 0.1 eV, is highest (1.52) at +1.40 eV. Within 1.5 eV of the Fermi level it is lowest (0.22) at the lower end of that range."]}, "run_times": {"this_property": ["Our DFT code, r²SCAN+rVV10 single point with density of states (5 atoms, 11×11×11 k-mesh, 21×21×21 k-mesh for the density of states): 22 s on 16 vCPUs (AMD EPYC)."]}}